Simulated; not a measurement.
{"formula": "Bi2Te3", "space_group": "R-3m", "property": "a dopant's or impurity's charge states, levels and formation energy", "of": {"defect": "interstitial Fe"}, "series": ["Guests between the atoms in Bi2Te3 (R-3m)", "Fe between the atoms in different crystals"], "results": {"r²SCAN+rVV10": {"method": {"name": "r²SCAN+rVV10 supercell at one k-point, searched from several starting structures in PBEsol, corrected for its size, and set against HSE06's band edges, with the energies of the states that are stable or nearly so from a larger supercell of 95 atoms at four k-points", "program": "VASP 6.6.1 for the supercells and the alignment of the band edges, and our DFT code for the host's permittivities, gap in HSE06 and competing phases, with our own scripts for the search, the relaxations and the size correction", "known_error": "As it's run here, against 10 measured levels of interstitials (all in Si or Ge), this method was 0.08 eV off on average, or 7% of the gap (18% at worst), where guessing mid-gap is 27% off. Any that it didn't find in the gap (2) count as at its edge. That passed our mark. For impurities of all sorts it missed our pass mark in Ge, since it lacked over a fifth of the levels and it often mistook the change from one guest to another: 29 levels were 24% of the gap off on average, and mostly too high. The tests of the method as it's run here weren't blind: the calculation, and our rules for which values count, were refined after results on those cases had been seen, though nothing was fitted to them. Formation energies were checked only for 8 interstitial 3d metals in Si, and were 0.43 eV (16%) from measured ones on average, and mostly too low.", "formation_energies": "They are VASP's, all lowered by 0.03 eV, which is our DFT code's difference from it on single points at a charge of +2, each with its own elements. That is because VASP's PAW files here are lighter."}, "values": {"host_band_gap_in_HSE06_eV": 0.84, "stable_charges": [3, 2, 1, 0], "further_charges_may_be_stable": true, "transition_levels": [{"charges": "+3/+2", "above_valence_band_eV": 0.19, "below_conduction_band_eV": 0.65}, {"charges": "+2/+1", "above_valence_band_eV": 0.56, "below_conduction_band_eV": 0.28}, {"charges": "+1/0", "above_valence_band_eV": null, "below_conduction_band_eV": null}], "formation_energy_with_fermi_level_at_valence_band_top_eV": {"+3": 0.09, "+2": 0.28, "+1": 0.84, "0": null}, "formation_energy_with_fermi_level_in_mid_gap_eV": 1.13, "growth_for_these_energies": {"favours_the_defect": "most", "chemical_potentials_from_elements_at_0_K_eV": {"Fe": 0.0}, "in_equilibrium_with": ["elemental Fe"]}, "unpaired_electrons": {"+3": 5, "+2": 4, "+1": 3}, "capture_of_a_carrier": {"check_of_the_relaxation_energy": {"method": "r²SCAN+rVV10 in VASP, on its own structures, corrected for each cell's size", "in_the_first_supercell_at_one_k_point_eV": 0.09, "in_95_atoms_with_four_k_points_eV": 0.11}, "charge_before": 1, "captures": "hole", "zero_phonon_line_eV": 0.56, "relaxation_energy_eV": 0.09, "mean_phonon_energy_meV": null, "huang_rhys_factor": null, "classical_barrier_to_nonradiative_capture_eV": null, "emission_peak_if_radiative_eV": 0.47, "emission_width_at_300_K_eV": 0.16}}, "bader_charges": {"method": "Bader's partition of r²SCAN+rVV10's density in our DFT code, on VASP's structures and spins, in units of e. They are usually much smaller than formal charges.", "by_the_cell's_charge": {"+3": {"guest": 0.77, "nearest_neighbours": [{"element": "Te", "count": 4, "mean_charge": -0.45, "in_the_perfect_crystal": -0.42}]}, "+2": {"guest": 0.79, "nearest_neighbours": [{"element": "Bi", "count": 2, "mean_charge": 0.77, "in_the_perfect_crystal": 0.75}, {"element": "Te", "count": 6, "mean_charge": -0.47, "in_the_perfect_crystal": -0.42}]}, "+1": {"guest": 0.58, "nearest_neighbours": [{"element": "Bi", "count": 2, "mean_charge": 0.75, "in_the_perfect_crystal": 0.75}, {"element": "Te", "count": 6, "mean_charge": -0.47, "in_the_perfect_crystal": -0.42}]}}}, "second_code": {"method": "Our DFT code repeated the stable states in r²SCAN+rVV10 as single points on VASP's structures and spins, with its own PAW files and its own energies of the elements. It then searched each for a lower electronic state, with the spin free and the atoms held. The structures, the band edges, any change in a larger supercell and any hydrogen-like estimate are taken from the first calculation, so those aren't checked.", "levels_above_valence_band": {"(+3/+2)": {"VASP_eV": 0.19, "dft_eV": 0.19, "difference_as_percent_of_the_gap": -0.8}, "(+2/+1)": {"VASP_eV": 0.56, "dft_eV": 0.59, "difference_as_percent_of_the_gap": 3.1}}, "formation_energy_from_the_elements_in_mid_gap": {"VASP_eV": 1.16, "dft_eV": 1.13, "difference_as_percent": -2.9}, "search_by_charge": {"+3": "It found no state more than 0.05 eV lower.", "+2": "It found no state more than 0.05 eV lower.", "+1": "It found no state more than 0.05 eV lower."}}}, "HSE06": {"method": {"name": "HSE06 supercell at one k-point, with the atoms relaxed from where r²SCAN+rVV10 left them after a search in PBEsol, and corrected for its size, with r²SCAN+rVV10's changes of energy in a larger supercell of 95 atoms at four k-points", "program": "Our DFT code, after the semilocal runs in VASP 6.6.1, with our own scripts for the search, the relaxations and the size correction", "known_error": "As it's run here, against 9 measured levels of interstitials (all in Si or Ge), this method was 0.13 eV off on average, or 12% of the gap (28% at worst), where guessing mid-gap is 26% off. Any that it didn't find in the gap (2) count as at its edge. That missed our pass mark, since it lacked over a fifth of the levels. It gave no value for 1 more. For impurities of all sorts it missed our pass mark in Ge, since it lacked over a fifth of the levels and it often mistook the change from one guest to another: 30 levels were 24% of the gap off on average, and mostly too high. The tests of the method as it's run here weren't blind: the calculation, and our rules for which values count, were refined after results on those cases had been seen, though nothing was fitted to them."}, "values": {"host_band_gap_eV": 0.86, "stable_charges": [2, 1, 0], "further_charges_may_be_stable": true, "transition_levels": [{"charges": "+2/+1", "above_valence_band_eV": 0.84, "below_conduction_band_eV": 0.02}, {"charges": "+1/0", "above_valence_band_eV": null, "below_conduction_band_eV": null}]}}, "DD-RSH-CAM": {"method": {"name": "DD-RSH-CAM supercell at one k-point, with the atoms relaxed from where r²SCAN+rVV10 left them after a search in PBEsol, and also from where the other hybrid did, and corrected for its size, with r²SCAN+rVV10's changes of energy in a larger supercell of 95 atoms at four k-points", "program": "Our DFT code, after the semilocal runs in VASP 6.6.1, with our own scripts for the search, the relaxations and the size correction", "known_error": "As it's run here, against 9 measured levels of interstitials (all in Si or Ge), this method was 0.23 eV off on average, or 20% of the gap (54% at worst), and mostly too high, where guessing mid-gap is 26% off. Any that it didn't find in the gap (2) count as at its edge. That missed our pass mark, since it lacked over a fifth of the levels. It gave no value for 1 more. For impurities of all sorts it missed our pass mark in Ge, since it lacked over a fifth of the levels and it often mistook the change from one guest to another: 30 levels were 23% of the gap off on average, and mostly too high. The tests of the method as it's run here weren't blind: the calculation, and our rules for which values count, were refined after results on those cases had been seen, though nothing was fitted to them."}, "values": {"host_band_gap_eV": 0.7, "stable_charges": null, "transition_levels": [{"charges": "+2/+1", "above_valence_band_eV": null, "below_conduction_band_eV": null}, {"charges": "+1/0", "above_valence_band_eV": null, "below_conduction_band_eV": null}]}}}, "agreement": "The functionals r²SCAN+rVV10 and HSE06 agree that this defect can turn positive (a donor level), but not on its charges: in r²SCAN+rVV10 it is stable at a charge of +3, +2, +1 and 0; in HSE06 at +2, +1 and 0. A level counts here however deep it is, and needn't dope the crystal. Further charges may be stable in each. The defect has no settled list of charges in DD-RSH-CAM. The one level that can be compared is (+2/+1): r²SCAN+rVV10 and HSE06 put it 67% and 98% of the way up their gaps, and differ by 31% of the gap. Levels that aren't settled in r²SCAN+rVV10, HSE06 and DD-RSH-CAM are left out of this comparison, and may differ more. These results aren't independent: the hybrids start from r²SCAN+rVV10's structures and spins, or from each other's, and try no other charge, and r²SCAN+rVV10 takes HSE06's band edges.", "formation_energy_from_the_elements_in_mid_gap": {"about": "The guest comes from its element at 0 K, and any atom that it replaces returns to its own, so no compound limits their chemical potentials. The Fermi level is in the middle of HSE06's gap, and each method has its own lowest charge there. The elements have r²SCAN's structures and magnetic orders in each method, but for weak moments and moves worth under 0.05 eV, and any change that r²SCAN found in a larger supercell is added in each. Unless it's noted otherwise, the r²SCAN and rev-vdW-DF2 values are VASP's, shifted by our DFT code's difference from it on single points in r²SCAN. The HSE06 value comes from the same code and supercells as its levels, with no dispersion forces. The rev-vdW-DF2 value comes from single points in VASP on r²SCAN's structures and spins, at each charge within 0.5 eV of the lowest in r²SCAN. HSE06's and rev-vdW-DF2's formation energies haven't been checked against measurements. HSE06's value rests on elemental Fe, and a hybrid is poorly suited to a magnetic metal.", "r²SCAN+rVV10": {"program": "VASP, shifted towards our DFT code", "charge": 2, "energy_eV": 1.13}, "HSE06": {"program": "our DFT code", "charge": 2, "energy_eV": 0.26, "by_charge_with_fermi_level_at_valence_band_top_eV": {"+2": -0.61, "+1": 0.23}}, "rev-vdW-DF2": {"program": "VASP, shifted towards our DFT code", "charge": 2, "energy_eV": 1.42}, "agreement": {"on_the_sign": "they agree", "spread_eV": 1.16, "spread_as_percent_of_the_mean_size": 124}}, "explaining_quantities": {"about": "These are for the first supercell, and the charges that came out stable, except those whose energy is only an estimate. Each functional relaxes from the last one's structure, and stops once it's predicted to gain under 8 meV more (16 in r²SCAN, after its first step), so distances may be a few hundredths of an Å off its own minimum, or still the last one's. One k-point can split bonds that should be equal, by as much as 6% for a soft centre in a narrow gap, and so a splitting of that size doesn't show a real distortion. A guest's move off its site may be false too. Orbitals are Kohn–Sham ones at the supercell's one k-point, which misses the band edges, and count from that functional's own valence-band top with no correction for the cell's charge, so they aren't transition levels. The nearest atoms needn't all be bonded.", "host_band_edges_on_r²SCAN+rVV10's_structure_with_the_mean_potentials_aligned": {"r²SCAN+rVV10": {"valence_band_top_eV": 0.0, "conduction_band_bottom_eV": 0.66}, "HSE06": {"valence_band_top_eV": -0.18, "conduction_band_bottom_eV": 0.66}}, "host_static_permittivity_in_r²SCAN_principal_values": [23.5, 102.9, 102.9], "r²SCAN+rVV10": {"moments_and_shares": "within VASP's atomic spheres", "by_charge": {"+3": {"nearest_atoms_Å": {"Te": [2.56, 2.57, 2.58, 2.59]}, "largest_move_of_a_host_atom_Å": 0.29, "the_cell's_moment_μB": 5, "moment_on_the_guest_μB": 3.47, "highest_filled_orbital": {"eV": -0.32, "percent_on_the_guest": 2}, "lowest_empty_orbital": {"eV": 0.19, "percent_on_the_guest": 69}}, "+2": {"nearest_atoms_Å": {"Te": [2.81, 2.82, 2.84, 2.84, 2.88, 2.89], "Bi": [3.41, 3.42]}, "largest_move_of_a_host_atom_Å": 0.25, "the_cell's_moment_μB": 4, "moment_on_the_guest_μB": 3.35, "highest_filled_orbital": {"eV": -0.32, "percent_on_the_guest": 2}, "lowest_empty_orbital": {"eV": 0.55, "percent_on_the_guest": 69}}, "+1": {"nearest_atoms_Å": {"Te": [2.8, 2.81, 2.82, 2.82, 2.86, 2.86], "Bi": [3.38, 3.38]}, "largest_move_of_a_host_atom_Å": 0.21, "the_cell's_moment_μB": 3, "moment_on_the_guest_μB": 2.9, "highest_filled_orbital": {"eV": 0.36, "percent_on_the_guest": 79}, "lowest_empty_orbital": {"eV": 1.07, "percent_on_the_guest": 12}}}}, "HSE06": {"moments_and_shares": "Hirshfeld's and Voronoi's, in our DFT code", "by_charge": {"+2": {"nearest_atoms_Å": {"Te": [2.85, 2.86, 2.87, 2.87, 2.92, 2.92], "Bi": [3.41, 3.42]}, "largest_move_of_a_host_atom_Å": 0.24, "the_cell's_moment_μB": 4, "moment_on_the_guest_μB": 3.54, "highest_filled_orbital": {"eV": -0.31, "percent_on_the_guest": 1}, "lowest_empty_orbital": {"eV": 1.23, "percent_on_the_guest": 23}}, "+1": {"nearest_atoms_Å": {"Te": [2.84, 2.84, 2.86, 2.86, 2.89, 2.9], "Bi": [3.37, 3.37]}, "largest_move_of_a_host_atom_Å": 0.19, "the_cell's_moment_μB": 3, "moment_on_the_guest_μB": 2.9, "highest_filled_orbital": {"eV": 0.18, "percent_on_the_guest": 67}, "lowest_empty_orbital": {"eV": 1.39, "percent_on_the_guest": 2}}}}, "DD-RSH-CAM": {"moments_and_shares": "Hirshfeld's and Voronoi's, in our DFT code", "by_charge": {"+2": {"is_settled": false, "nearest_atoms_Å": {"Te": [2.87, 2.88, 2.9, 2.9, 2.94, 2.95], "Bi": [3.41, 3.41]}, "largest_move_of_a_host_atom_Å": 0.24, "the_cell's_moment_μB": 4, "moment_on_the_guest_μB": 3.75, "highest_filled_orbital": {"eV": -0.35, "percent_on_the_guest": 1}, "lowest_empty_orbital": {"eV": 1.18, "percent_on_the_guest": 5}}}}}, "structure": {"host": {"relaxed_in": "r²SCAN+rVV10", "relaxed_by": "our DFT code", "cell": {"a": 4.395, "c": 31.38}, "sites": [["Bi", "6c", 0, 0, 0.3984], ["Te", "3a", 0, 0, 0], ["Te", "6c", 0, 0, 0.2137]], "starting_structure": "a measured one from the Crystallography Open Database"}, "defect_in_r²SCAN+rVV10": {"supercell_vectors_Å": [[-10.987, 3.806, 0.0], [-2.197, 6.344, -10.46], [-2.197, -8.881, -10.46]], "the_16_nearest_atoms_from_the_guest_by_charge_Å": {"+3": [["Te", 0.01, 0.08, 2.56], ["Te", -0.06, -2.52, -0.54], ["Te", 2.18, 1.23, -0.59], ["Te", -2.2, 1.25, -0.55], ["Bi", 2.18, -1.35, -2.43], ["Bi", -2.29, -1.23, -2.41], ["Bi", 0.0, 2.64, -2.42], ["Te", 0.01, 0.04, -4.41], ["Bi", -2.33, -1.29, 4.05], ["Bi", 2.34, -1.34, 4.04], ["Te", 2.22, -3.74, 2.23], ["Te", -2.2, -3.73, 2.26], ["Bi", 0.05, 2.81, 4.05], ["Te", -4.37, 0.08, 2.27], ["Te", 4.44, 0.06, 2.26], ["Te", -2.16, 3.91, 2.24]], "+2": [["Te", 0.01, -2.39, 1.48], ["Te", 0.0, 2.4, -1.49], ["Te", -2.07, 1.27, 1.47], ["Te", 2.08, -1.26, -1.47], ["Te", -2.17, -1.23, -1.45], ["Te", 2.17, 1.24, 1.44], ["Bi", 0.03, 0.04, 3.41], ["Bi", -0.02, -0.03, -3.42], ["Te", -4.39, -2.49, 1.38], ["Te", 4.4, 2.51, -1.38], ["Te", 4.44, -2.49, 1.4], ["Te", -4.43, 2.5, -1.41], ["Te", -0.01, -5.12, -1.4], ["Te", 0.02, 5.13, 1.39], ["Bi", -4.38, -0.02, 3.11], ["Bi", 4.39, 0.03, -3.12]], "+1": [["Te", 0.02, -2.38, 1.47], ["Te", -0.01, 2.38, -1.48], ["Te", -2.07, 1.25, 1.46], ["Te", 2.07, -1.25, -1.46], ["Te", -2.15, -1.23, -1.43], ["Te", 2.15, 1.23, 1.43], ["Bi", -0.03, -0.03, -3.38], ["Bi", 0.03, 0.03, 3.38], ["Te", -4.39, -2.48, 1.38], ["Te", 4.39, 2.49, -1.38], ["Te", 4.43, -2.49, 1.41], ["Te", -4.43, 2.49, -1.41], ["Te", -0.02, -5.12, -1.4], ["Te", 0.02, 5.12, 1.39], ["Bi", -4.38, -0.01, 3.13], ["Bi", 4.39, 0.01, -3.13]]}}}, "notes": {"on all the methods": ["Charges from +4 to −4 were calculated, in a supercell of 50 atoms whose images lie 11.6 Å apart. There, at one mean-value k-point, away from Γ, VASP relaxed 117 defect structures with PBEsol, and then, with r²SCAN+rVV10, the best at each charge that the defect held. A relaxation stops, often at its first step in the second functional, once it is predicted to gain under 4 meV more in the first or 8 meV in the second (16 after its first step), and that gain is counted. One that runs out of steps may have up to 50 meV left. The size correction (after Kumagai and Oba) uses a static permittivity of 23 to 103 by axis. Of the structures in PBEsol, 48 began from random places, at charges of +3, +2, +1 and 0. Where PBEsol left other forms near the best there, the lowest few were relaxed in r²SCAN+rVV10 too. Last, nine in PBEsol began from the best structure of a nearby charge. That stage, with its finds carried to nearby charges, lowered the first supercell's own state by 0.17 eV at +3. Since the first supercell's size can decide between close structures, six more of them, at charges of +2 and +1, were relaxed in r²SCAN+rVV10 in a larger one too. No clearly lower state came of that. Afterwards the best structure was relaxed again in r²SCAN+rVV10 with another net moment: 3 μB at −3. Such starting structures were picked by the spins that a hybrid or a second code had found in a first pass, by close d orbitals, or by the next charge's new spin. That gave a lower state, in the first supercell by 0.06 eV at −3 (from 5 to 3 μB).", "Only its likeliest places and some random ones were calculated, so a lower one may have been missed.", "A guest that takes a host atom's site, and leaves that atom between the others, can count as this defect too, but the search often misses such forms. The values aren't compared with those of the two as separate defects, which may cost less.", "Only the nearest neighbours are listed, so longer bonds may be left out.", "Every value leaves out spin–orbit coupling, which in r²SCAN+rVV10 narrows the host's gap by 0.60 eV (88%).", "The host was relaxed with its symmetry kept. On a coarser k-mesh that both codes took, VASP's gap with the supercell's PAW files differs from our DFT code's in HSE06 by −0.060 eV (−7.1%), and in DD-RSH-CAM by −0.023 eV (−3.4%). The conduction-band bottom is set by our DFT code's gap, so depths below it from VASP's cells would change by as much against VASP's own.", "DD-RSH-CAM's share of exact exchange comes from the electronic permittivity in r²SCAN, and wasn't made self-consistent. Fitted to the screening in the random-phase approximation on r²SCAN's bands, its inverse range is 1.16 Å⁻¹.", "Spin–orbit coupling closes the host's gap in r²SCAN, or nearly does, and may invert its bands, so that gap's change may understate how far the edges move.", "The search can still miss a lower structure. In 91 settled defects of a random sample, twelve further random starting structures at each charge that they held lowered the least energy at some Fermi level by over 0.1 eV in 11, in r²SCAN's first supercell. The median of those falls was 0.4 eV (17% of the gap), and the largest 1.9 eV. Counting unstable charges too, 27 of 424 states fell by over 0.1 eV. This record's values include no such further random structures.", "At a charge of +3, the stage with random starts replaced the search's earlier state, for a gain of under 0.5 eV. That earlier state didn't go on to any larger supercell or hybrid, where it could be the lower. ", "To scale any error here, 0.1 eV is 12% of this crystal's gap in HSE06. The tests and other runs of ours that the methods' notes cite mostly used earlier builds of the programs."], "on r²SCAN+rVV10": ["At a charge of −4, HSE06's search found another spin lower, by up to 1.16 eV. That may not have been run or counted in r²SCAN, so its energy there may be too high, and a level wrong or missing.", "Aligned by the mean electrostatic potential, HSE06's valence-band top lies 0.18 eV below r²SCAN+rVV10's, and its conduction-band bottom level with r²SCAN+rVV10's, whose gap is 0.66 eV with the supercell's settings. Unless it is said below, a deep level stays put while those edges move, so its depth changes by that edge's shift.", "With r²SCAN+rVV10, VASP also relaxed the states that are stable or nearly so in a larger supercell, of 95 atoms whose images lie 15.2 Å apart, and corrected them likewise. That changed their energies by −0.09 eV at +3, +0.06 eV at +2, +0.08 eV at +1 and +0.04 eV at 0. In that cell they and the perfect crystal were last relaxed with four k-points in place of one, which by itself changed their energies by up to 0.08 eV. The results include those changes, while the structures and the relaxation that follows a capture are the first cell's. Any other charge takes the change of the nearest one that was repeated. Counting from the valence-band top, the first cell alone gave (+3/+2) at 0.04 eV; (+2/+1) at 0.54 eV; (+1/0) not settled. A still larger cell might move (+3/+2) by up to as much again, either way.", "The level (+1/0) isn't given: a further electron may well be held like the one before it, but this method can't show how deeply. It isn't known whether the defect can turn negative.", "At a charge of +2, with four unpaired electrons and 90% of the atoms' spin on one Fe, it has 6 Te at 2.81 to 2.89 Å and 2 Bi at 3.42 Å. At a charge of +1, with three unpaired electrons and 94% of the atoms' spin on one Fe, it has 6 Te at 2.80 to 2.86 Å and 2 Bi at 3.38 Å. At a charge of +3, with five unpaired electrons and 81% of the atoms' spin on one Fe, it has 4 Te at 2.56 to 2.59 Å.", "At a charge of +1 the defect can capture a hole from the valence-band top, which frees 0.56 eV. The atoms then move, by 2.0 amu^½ Å in mass-weighted distance, and give 0.09 eV to phonons, so the emission peaks at 0.47 eV. Of that relaxation, 0.05 eV is the correction for the cell's size, mostly for the ions' polarisation beyond it. The motion and its forces are only those within the cell. They relax too little within the cell for the phonons' energy to be told from noise, but by a classical estimate the band is 0.16 eV wide at half its height at 300 K. As it came, that energy is 12 meV, for a Huang–Rhys factor of 7.1, which is only for information. The two states' parabolas cross 0.66 eV up, which is the classical barrier to capture without light. Any error in HSE06's gap passes into these energies. This isn't the light of a transition within Fe's own d or f shells, which wasn't calculated. With so little relaxation the barrier can't be told from noise either. In our tests of an earlier version of this method in GaN, emission peaks were 0.15 to 0.9 eV too low, or 4 to 26% of its gap.", "Where Fe has a partly filled d or f shell, its levels are less sure, since r²SCAN misplaces such a shell. That near the valence-band top, and at so high a charge, (+3/+2) may not lie in the gap at all, given the error of the correction for the cell's size.", "These further numbers aren't settled. By r²SCAN+rVV10's own states, at +4, +3, +2, +1, 0, −1, −2, −3 and −4, (+1/0) lies 0.21 eV inside the conduction band.", "These numbers aren't settled, and are only for information. With the Fermi level at the valence-band top, the formation energy came out at 1.69 eV or less at a charge of 0. A bound isn't a run's energy, but that of the next charge with a weakly bound carrier added.", "With the Fermi level at the valence-band top, the formation energy is 3.07 eV at a charge of −1, 4.27 eV at −2, 5.52 eV at −3 and 7.24 eV at −4. By these runs those charges are never stable, and in a larger cell the defect may not keep them.", "The chemical potentials rest on energies at 0 K in r²SCAN+rVV10, by our DFT code, of the elements, the host and any competing phases, each relaxed within its symmetry and searched for lower magnetic states in small cells. Those phases were picked from lists of known and predicted crystals by earlier calculations and learned potentials' estimates, so one may have been missed. Unmeasured cells that seem to be only the host with a little of the guest weren't counted."], "on HSE06": ["Our DFT code then relaxed the perfect cell and ten of the defect's structures in HSE06, on the same lattice but without dispersion forces. The perfect cell's atoms moved by up to 0.03 Å, which gained 0.03 eV, and the defect's structures were given the same moves beforehand. The valence-band top and the gap of 0.86 eV are HSE06's by our DFT code for the crystal's own cell, whose atoms were relaxed likewise, but on a k-mesh and with its symmetry kept. That widened the gap by 0.02 eV.", "At each structure's end our DFT code searched for a lower electronic state, with the net spin free. The atoms were held in that search, so it can miss a state that is lower only once they have moved. At a charge of −3 the state that counts is that search's, with three unpaired electrons, and lies 0.33 eV below the state with five unpaired electrons from which the search began, which is part of its gain on relaxing. At a charge of −4 the state that counts is that search's, with two unpaired electrons, and lies 1.16 eV below the state with no net spin from which the search began, which is part of its gain on relaxing.", "With r²SCAN+rVV10, VASP also relaxed the states that are stable or nearly so in a larger supercell, of 95 atoms whose images lie 15.2 Å apart, and corrected them likewise. That changed their energies by −0.09 eV at +3, +0.06 eV at +2, +0.08 eV at +1 and +0.04 eV at 0. In that cell they and the perfect crystal were last relaxed with four k-points in place of one, which by itself changed their energies by up to 0.08 eV. HSE06 wasn't run in that cell, and its energies at those charges are given the same changes. A still larger cell might move a level by up to as much again, either way. Any other charge takes the change of the nearest one that was repeated.", "As the Fermi level rises through the gap, the defect's charge goes from +2 to +1, then 0. (+2/+1) lies 0.84 eV above the valence-band top and 0.02 eV below the conduction-band bottom. (+1/0) isn't settled: at a charge of 0, a further electron may well be held like the one before it, but this method can't show by how much. It isn't known whether the defect can turn negative.", "Counting from the valence-band top, the study from r²SCAN+rVV10's energies, in HSE06's gap of 0.84 eV on r²SCAN's structure, has (+3/+2) at 0.19 eV; (+2/+1) at 0.56 eV; (+1/0) not settled.", "At a charge of +2, with four unpaired electrons and 89% of the atoms' spin on one Fe, it has 6 Te at 2.85 to 2.92 Å and 2 Bi at 3.41 Å. At a charge of +1, with three unpaired electrons and 94% of the atoms' spin on one Fe, it has 6 Te at 2.84 to 2.90 Å and 2 Bi at 3.37 Å.", "The defect's own relaxation in HSE06 gained 0.03 eV at +3, 0.02 eV at +2, 0.02 eV at +1, 0.13 eV at 0, 0.12 eV at −1, 0.22 eV at −2, 0.43 eV at −3 and 1.38 eV at −4.", "Where Fe has a partly filled d or f shell, its levels are less sure, since its starting structures and spins come from semilocal functionals, and a hybrid too can misplace such a shell.", "These further numbers aren't settled. Another state at a charge of 0 isn't counted, since a carrier has a wide orbital, which in so small a cell gains too much by exchange with itself. If it is counted, then by HSE06's own states, at +3, +2, +1, 0, −1, −2, −3 and −4, (+1/0) lies 0.38 eV inside the conduction band. The energy of so spread an electron depends on the cell. At its one k-point, the perfect crystal's lowest empty level lies 0.58 eV above the conduction-band bottom, and the electron gains up to 0.07 eV by exchange with itself."], "on DD-RSH-CAM": ["Our DFT code then relaxed the perfect cell and eleven of the defect's structures in DD-RSH-CAM, on the same lattice but without dispersion forces. The perfect cell's atoms hardly moved. The valence-band top and the gap of 0.70 eV are DD-RSH-CAM's by our DFT code for the crystal's own cell, whose atoms were relaxed likewise, but on a k-mesh and with its symmetry kept. That hardly changed the gap. DD-RSH-CAM's share of exact exchange falls from 100% at short range to 4% at long range, which is the inverse of the crystal's electronic permittivity, and is half way between at 0.4 Å.", "At each structure's end our DFT code searched for a lower electronic state, with the net spin free. The atoms were held in that search, so it can miss a state that is lower only once they have moved. At a charge of +3 it found a state 0.07 eV lower, with a net moment of 3.0 μB, which isn't counted, since a carrier is in a band or a wide orbital there, which gains too much by exchange with itself in so small a cell. At a charge of −4 the state that counts is that search's, with four unpaired electrons, and lies 3.38 eV below the state with no net spin from which the search began, which is part of its gain on relaxing.", "At a charge of 0 the defect was also relaxed from the structure and spin that it has in HSE06, which gave no clearly lower state that it holds tightly.", "With r²SCAN+rVV10, VASP also relaxed the states that are stable or nearly so in a larger supercell, of 95 atoms whose images lie 15.2 Å apart, and corrected them likewise. That changed their energies by −0.09 eV at +3, +0.06 eV at +2, +0.08 eV at +1 and +0.04 eV at 0. In that cell they and the perfect crystal were last relaxed with four k-points in place of one, which by itself changed their energies by up to 0.08 eV. DD-RSH-CAM wasn't run in that cell, and its energies at those charges are given the same changes. A still larger cell might move a level by up to as much again, either way. Any other charge takes the change of the nearest one that was repeated.", "As the Fermi level rises through the gap, the defect's charge seems to go from +2 to +1, then 0. (+2/+1) isn't settled: at a charge of +1, a further electron may well be held like the one before it, but this method can't show by how much. (+1/0) isn't settled: at a charge of +1, a further electron may well be held like the one before it, but this method can't show by how much. It isn't known whether the defect can turn negative.", "Counting from the valence-band top, the study from r²SCAN+rVV10's energies, in HSE06's gap of 0.8 eV, has (+3/+2) at 0.19 eV; (+2/+1) at 0.56 eV; (+1/0) not settled. That puts (+3/+2) 0.65 eV and (+2/+1) 0.28 eV below HSE06's conduction-band bottom.", "At a charge of +2, with four unpaired electrons and 94% of the atoms' spin on one Fe, it has 6 Te at 2.87 to 2.95 Å and 2 Bi at 3.41 Å.", "The defect's own relaxation in DD-RSH-CAM gained 0.07 eV at +3, 0.08 eV at +2, 0.14 eV at +1, 0.16 eV at 0, 0.45 eV at −1, 0.44 eV at −2, 0.52 eV at −3 and 4.23 eV at −4.", "Where Fe has a partly filled d or f shell, its levels are less sure, since its starting structures and spins come from semilocal functionals, and a hybrid too can misplace such a shell.", "These further numbers aren't settled. By DD-RSH-CAM's own states, at +3, +2, +1, 0, −1, −2, −3 and −4, (+1/0) lies 0.32 eV inside the conduction band, and (+2/+1) lies 0.35 eV inside the conduction band. The energy of so spread an electron depends on the cell. At its one k-point, the perfect crystal's lowest empty level lies 0.57 eV above the conduction-band bottom, and the electron gains up to 0.07 eV by exchange with itself."]}, "run_times": ["HSE06 single point, with a search for lower states, in our DFT code (50 atoms): 1,021 s on 8 vCPUs (Intel Xeon).", "HSE06 relaxation, with a search for lower states, in our DFT code, 12 runs (50 to 51 atoms): 839 to 6,198 s each on 8 vCPUs (AMD EPYC, Intel Xeon).", "HSE06 band edges of the host in our DFT code (5 atoms): 69 s on 16 vCPUs (Intel Xeon).", "HSE06 relaxation of the host's own cell in our DFT code (5 atoms): 56 s on 8 vCPUs (Intel Xeon).", "HSE06 band edges of the host in our DFT code (5 atoms): 27 s on 8 vCPUs (Intel Xeon).", "DD-RSH-CAM single point, with a search for lower states, in our DFT code (50 atoms): 1,189 s on 8 vCPUs (Intel Xeon).", "DD-RSH-CAM relaxation, with a search for lower states, in our DFT code, 13 runs (50 to 51 atoms): 533 to 30,287 s each on 8 vCPUs (AMD EPYC, Intel Xeon).", "DD-RSH-CAM band edges of the host in our DFT code (5 atoms): 81 s on 16 vCPUs (Intel Xeon).", "DD-RSH-CAM relaxation of the host's own cell in our DFT code (5 atoms): 15 s on 8 vCPUs (AMD EPYC).", "HSE06 single point of a reference in our DFT code (1 atoms): 43 s on 8 vCPUs (AMD EPYC).", "r²SCAN+rVV10 single point, with a search for lower states, in our DFT code, 4 runs (50 to 51 atoms): 93 to 532 s each on 8 vCPUs (AMD EPYC, Intel Xeon).", "r²SCAN+rVV10 single point of a reference in our DFT code (1 atoms): 4 s on 8 vCPUs (AMD EPYC)."]}